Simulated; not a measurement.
{"formula": "CaSO4·2H2O", "space_group": "C2/c", "property": "band gap", "method": {"name": "HSE06, without phonons or spin–orbit coupling, but for the values that name the coupling", "program": "dft"}, "values": {"band_gap_eV": 7.57, "gap_type": "direct", "valence_top_at": "Γ", "conduction_bottom_at": "Γ", "least_direct_gap_eV": 7.57, "band_gap_with_spin_orbit_eV": 7.57}, "structure": {"cell": {"a": 5.602, "b": 15.268, "c": 6.236, "beta": 116.23}, "sites": [["Ca", "4e", 0, 0.174, 0.25], ["H", "8f", -0.0216, 0.4248, 0.0391], ["H", "8f", 0.2455, 0.4975, 0.5171], ["S", "4e", 0, 0.8303, 0.25], ["O", "8f", 0.1502, 0.2259, 0.6576], ["O", "8f", 0.1842, 0.1157, 0.9531], ["O", "8f", 0.2112, 0.4352, 0.521]], "relaxed_in": "r²SCAN+rVV10", "starting_structure": "a calculated one from the Materials Project"}, "ground_state": {"method": "r²SCAN+rVV10", "program": "dft", "energy_above_hull_meV_per_atom": 19, "band_gap_eV": 6.26, "magnetic_order": "none"}, "notes_on_the_results": {"notes": ["Spin–orbit coupling doesn't change the gap in r²SCAN on this structure, and so is taken not to change HSE06's.", "The remaining notes are on the crystal's structure and ground state.", "Another structure of this formula, a measured one (COD 2300258) in space group C2/c too but with its atoms arranged differently, lies 17 meV per atom below the crystal."], "on_the_method": {"known_error": "In our tests on 19 crystals other than halides to which it gave over 6 eV, HSE06 missed the measured gap, mostly an edge of absorption, by 0.65 eV on average, and was usually too narrow."}}, "run_times": {"this_property": ["HSE06 single point with band energies (24 atoms, 24 k-points, bands at 3 k-points): 15 s on 16 vCPUs (AMD EPYC).", "r²SCAN single point (24 atoms, 40 k-points): 11 s on 4 vCPUs (AMD EPYC).", "r²SCAN single point (24 atoms, 192 k-points): 9 s on 16 vCPUs (AMD EPYC).", "r²SCAN single point with band energies (24 atoms, 40 k-points, bands at 96 k-points): 9 s on 16 vCPUs (AMD EPYC).", "r²SCAN single point with band energies (24 atoms, 40 k-points, bands at 5 k-points): 11 s on 4 vCPUs (AMD EPYC).", "r²SCAN+SOC single point with band energies (24 atoms, 40 k-points, with a search for the band edges over many further k-points): 15 s on 16 vCPUs (AMD EPYC).", "Together these used 14 vCPU-minutes.", "Of these, the runs added for a study of the band edges with spin–orbit coupling (methods run: r²SCAN, r²SCAN+SOC) used 10 vCPU-minutes.", "A calculation may also rest on runs that weren't added for it."]}}